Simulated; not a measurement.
{"formula": "Ti8V2Co", "space_group": "C2/m", "property": "plasma frequency and Fermi velocity", "method": {"name": "r²SCAN", "program": "The DFT code and BoltzTraP2 26.3.1", "known_error": "In our tests on 28 metals, its plasma frequencies missed the measured ones by 13% in the median and were mostly too high, most of all in the magnets Fe and FeSn, at 1.7 and 2.6 times the measured."}, "notes": ["BoltzTraP2 interpolated the bands from 3553 irreducible k-points. The sums over the Fermi surface are at 300 K, without spin–orbit coupling. The plasma frequency is Drude's, unscreened. All electrons are taken to have one mean free path λ, which isn't calculated. Correlations that make electrons heavier are left out.", "These are the figures of the magnetic order that is given, and can change much with that order.", "The remaining notes are on the crystal's structure and ground state.", "r²SCAN puts the magnetic metals Cr, Fe and Co too low in energy beside many of their compounds, so one that has been made can seem unstable, most of all where that element is among its competing phases.", "r²SCAN can give a metal moments that are too large, or that the real one lacks, and can choose the wrong order."], "structure": {"cell": {"a": 14.872, "b": 4.46, "c": 5.291, "beta": 90.96}, "sites": [["Ti", "4i", 0.0837, 0, 0.4142], ["Ti", "4i", 0.1705, 0, 0.9021], ["Ti", "4i", 0.3526, 0, 0.7906], ["Ti", "4i", 0.4549, 0, 0.2663], ["V", "4i", 0.2694, 0, 0.3498], ["Co", "2a", 0, 0, 0]], "relaxed_in": "r²SCAN", "starting_structure": "a calculated one from the Alexandria database"}, "values": {"plasma_frequency_eV": 2.28, "rms_fermi_velocity_1e5_m_per_s": 2.01, "resistivity_times_mean_free_path_1e-16_ohm_m2": 21.0, "lowest_plasma_frequency_eV": 2.02, "highest_plasma_frequency_eV": 2.51, "resistivity_times_mean_free_path_along_best_axis_1e-16_ohm_m2": 18.1, "resistivity_times_mean_free_path_along_worst_axis_1e-16_ohm_m2": 24.7}, "ground_state": {"method": "r²SCAN", "program": "dft", "energy_above_hull_meV_per_atom": 41, "magnetic_order": "antiferromagnetic"}, "notes_on_the_results": {"notes": ["The plasma frequency is 2.51 eV at 2° from a, 2.27 along b and 2.02 at 2° from the normal to the ab plane, with a root mean square of 2.28. On their own k-mesh, these sums have 0.78 states per eV and atom at the Fermi level.", "The resistivity times λ is 18.1 × 10⁻¹⁶ Ω m² at 7° from a, 21.3 along b and 24.7 at 7° from the normal to the ab plane, with a harmonic mean of 21.0."]}, "run_times": {"this_property": ["r²SCAN single point with band energies, 22 runs (22 atoms, 288 k-points, spin-polarised): from 69 s (bands at 69 k-points) to 2.5 min (bands at 355 k-points) on 16 vCPUs (AMD EPYC), summing to 42 min.", "BoltzTraP2, band interpolation and Boltzmann transport, 4 runs (22 atoms, 34 bands): from 6 s (69 irreducible k-points) to 15 s (1,257 irreducible k-points) on 4 vCPUs (AMD EPYC), summing to 36 s.", "BoltzTraP2, band interpolation and Boltzmann transport (22 atoms, 34 bands, 3,553 irreducible k-points): 43 s on 32 vCPUs (AMD EPYC).", "Together these used 12 vCPU-hours."]}}